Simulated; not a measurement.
{"formula": "FeGeAsO", "space_group": "P4/nmm", "property": "plasma frequency and Fermi velocity", "method": {"name": "r²SCAN+rVV10", "program": "The DFT code and BoltzTraP2 26.3.1", "known_error": "In our tests on 28 metals, its plasma frequencies missed the measured ones by 13% in the median and were mostly too high, most of all in the magnets Fe and FeSn, at 1.7 and 2.6 times the measured."}, "notes": ["BoltzTraP2 interpolated the bands from 941 irreducible k-points. The sums over the Fermi surface are at 300 K, without spin–orbit coupling, averaged over magnetic domains. The plasma frequency is Drude's, unscreened. All electrons are taken to have one mean free path λ, which isn't calculated. Correlations that make electrons heavier are left out.", "These are the figures of the magnetic order that is given, and can change much with that order.", "The remaining notes are on the crystal's structure and ground state.", "r²SCAN+rVV10 can give a metal moments that are too large, or that the real one lacks, and can choose the wrong order."], "caution": "The crystal's structure or ground state is in some doubt; see the notes after the results.", "values": {"plasma_frequency_eV": 4.28, "rms_fermi_velocity_1e5_m_per_s": 7.07, "resistivity_times_mean_free_path_1e-16_ohm_m2": 23.8, "lowest_plasma_frequency_eV": 0.46, "highest_plasma_frequency_eV": 5.23, "resistivity_times_mean_free_path_along_best_axis_1e-16_ohm_m2": 16.0, "resistivity_times_mean_free_path_along_worst_axis_1e-16_ohm_m2": 896}, "structure": {"origin_choice": 2, "cell": {"a": 4.118, "c": 8.888}, "sites": [["Fe", "2c", 0.25, 0.25, 0.4969], ["Ge", "2a", 0.75, 0.25, 0], ["As", "2c", 0.25, 0.25, 0.8326], ["O", "2b", 0.75, 0.25, 0.5]], "relaxed_in": "r²SCAN+rVV10", "starting_structure": "a calculated one from the Open Quantum Materials Database"}, "ground_state": {"method": "r²SCAN+rVV10", "program": "dft", "energy_above_hull_meV_per_atom": 460, "magnetic_order": "antiferromagnetic"}, "notes_on_the_results": {"notes": ["The plasma frequency is 5.23 eV in the ab plane and 0.46 along c, with a root mean square of 4.28. On their own k-mesh, these sums have 0.26 states per eV and atom at the Fermi level.", "The resistivity times λ is 16.0 × 10⁻¹⁶ Ω m² in the ab plane and 896 along c, with a harmonic mean of 23.8.", "The remaining notes are on the crystal's structure and ground state.", "In its magnetic order, a distortion strains the crystal by up to 0.4%, which is averaged out in the structure that is given."]}, "run_times": {"this_property": ["r²SCAN+rVV10 single point with band energies, 8 runs (16 atoms, 288 k-points, spin-polarised): from 35 s (bands at 48 k-points) to 85 s (bands at 320 k-points) on 16 vCPUs (AMD EPYC), summing to 9.5 min.", "BoltzTraP2, band interpolation and Boltzmann transport, 4 runs (16 atoms, 8 bands): from 6 s (48 irreducible k-points) to 11 s (941 irreducible k-points) on 4 vCPUs (AMD EPYC), summing to 32 s.", "Together these used 2.6 vCPU-hours."]}}